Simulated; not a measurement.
{"formula": "Cu(OH)Cl", "space_group": "P2_1/c", "property": "Bader charges", "method": {"name": "r²SCAN+U+rVV10 (U = 3 eV on Cu), with Bader's analysis of the density", "program": "our DFT code", "known_error": "In our tests on over 100 crystals, our DFT code's and VASP's mean charges of an element differed by 0.01 e in the median, and by about 0.3 e at most, in perchlorates, where our DFT code's match a calculation with all the electrons."}, "notes": ["A Bader charge is not an oxidation state: in a salt it's usually smaller, and in an alloy it also counts how the atoms share the space.", "Our own script averages the atoms' charges, and gives any maximum of the density on a bond between two like atoms of a non-metal or metalloid to those atoms.", "The remaining notes are on the crystal's structure and ground state.", "In our tests on ten oxides and oxychlorides of divalent Cu, the gap in r²SCAN with a U missed measured ones by 0.4 eV on average, and was from 1.0 too narrow to 0.4 too wide.", "r²SCAN+U+rVV10 can choose the wrong magnetic order, or give one to a crystal that really has none."], "caution": "The crystal's structure or ground state is in some doubt; see the notes after the results.", "structure": {"cell": {"a": 6.236, "b": 6.618, "c": 5.53, "beta": 118.31}, "sites": [["Cu", "4e", 0.0261, 0.1142, 0.2788], ["O", "4e", 0.1218, 0.6481, 0.9673], ["H", "4e", 0.2993, 0.66, 0.0664], ["Cl", "4e", 0.3131, 0.0904, 0.1315]], "relaxed_in": "r²SCAN+U+rVV10 (U = 3 eV on Cu)", "starting_structure": "a calculated one from the Materials Project"}, "values": {"mean_charges_e": {"Cu": 1.19, "O": -1.17, "H": 0.61, "Cl": -0.63}, "mean_basin_volumes_Å3": {"Cu": 9.9, "O": 12.4, "H": 2.1, "Cl": 25.8}}, "ground_state": {"method": "r²SCAN+U+rVV10", "program": "our DFT code", "energy_above_hull_meV_per_atom": 0, "magnetic_order": "antiferromagnetic"}, "notes_on_the_results": {"notes": ["The remaining notes are on the crystal's structure and ground state.", "Learned potentials relaxed some other structures of this formula and put them higher, and DFT didn't calculate them, so one may still be lower."]}, "run_times": {"this_property": ["Our DFT code, r²SCAN+U+rVV10 single point with Bader charges (32 atoms, 96 k-points, spin-polarised): 78 s on 16 vCPUs (AMD EPYC)."]}}